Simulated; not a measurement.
{"formula": "Nb5Mo4Mn", "space_group": "P4/mmm", "property": "orbital make-up of the electronic states", "method": {"name": "r²SCAN, with Löwdin's projections of the states", "program": "our DFT code", "known_error": "In our tests on 61 crystals, our DFT code and VASP agreed within 0.05 eV on a centre and 1 point on a share nine times in ten, but another choice of orbitals often changes a share by 10 to 60% of itself, and typically moves a centre by 0.1 eV, or by 0.3 for an early metal's d and 0.7 for a metal's p."}, "notes": ["Our DFT code projects the states on free atoms' orbitals, made orthogonal by Löwdin's method, and our own script averages over energy, so counts and shares are approximate.", "A shell's centre is the mean energy of the middle 80% of its filled states, over all its element's atoms, and its marks are the means around their 10% and 90% points. Its count includes its share of the bonds, so a formally empty shell has one too.", "Energies are from the Fermi level, and states are counted down to −12 eV, or −17 for Nb 4d and Mo 4d. A shell may have gaps between its marks, so its centre is a mean and needn't be a level. Weight in a distant band can pull a mark far out, and the centre too.", "Densities of states are of both spins, and are converged to about 5%, except beside narrow peaks and in dips. Those at the Fermi level are averaged over about 0.1 eV, so beside a steep edge they take in its tail.", "The rest of the states lies in shells that aren't named, such as most elements' outer s, or in no orbital, as between the atoms. Most metals' empty p shells aren't projected on, so their neighbours' counts and shares take in part of that weight.", "The remaining notes are on the crystal's structure and ground state.", "r²SCAN can give a metal moments that are too large, or that the real one lacks, and can choose the wrong order."], "structure": {"cell": {"a": 3.212, "c": 15.95}, "sites": [["Nb", "1a", 0, 0, 0], ["Nb", "2g", 0, 0, 0.202], ["Nb", "2g", 0, 0, 0.4016], ["Mo", "2h", 0.5, 0.5, 0.1008], ["Mo", "2h", 0.5, 0.5, 0.3036], ["Mn", "1d", 0.5, 0.5, 0.5]], "relaxed_in": "r²SCAN", "starting_structure": "a calculated one from the Alexandria database"}, "values": {"filled_shells": {"Nb 4d": {"electrons_per_atom": 4.2, "centre_eV": -2.15, "lower_mark_eV": -3.9, "upper_mark_eV": -0.6}, "Mo 4d": {"electrons_per_atom": 5.3, "centre_eV": -2.04, "lower_mark_eV": -3.7, "upper_mark_eV": -0.6}, "Mn 3d": {"electrons_per_atom": 5.7, "centre_eV": -2.16, "lower_mark_eV": -3.5, "upper_mark_eV": -0.5}}, "states_at_the_fermi_level_per_eV_per_atom": 0.66, "mean_states_per_eV_per_atom_in_ranges_from_the_fermi_level": {"−1.5 to 0 eV": 1.22, "−0.3 to 0 eV": 0.83, "0 to 0.3 eV": 0.55, "0 to 1.5 eV": 0.56}, "shares_at_the_fermi_level_percent": {"Nb 4d": 36, "Mo 4d": 34, "Mn 3d": 12, "the rest": 18}, "states_at_the_fermi_level_per_eV_per_atom_of_its_element": {"Nb 4d": 0.48, "Mo 4d": 0.57, "Mn 3d": 0.78}}, "ground_state": {"method": "r²SCAN", "program": "our DFT code", "energy_above_hull_meV_per_atom": 32, "magnetic_order": "antiferromagnetic"}, "notes_on_the_results": {"notes": ["Within 1.5 eV of the Fermi level the density of states, per eV and atom and averaged over about 0.1 eV, is highest (1.55) at −0.70 eV. Within 1.5 eV of the Fermi level it is lowest (0.46) at +1.25 eV."]}, "run_times": {"this_property": ["Our DFT code, r²SCAN single point with density of states (20 atoms, 363 k-points, 1,200-point k-mesh for the density of states, spin-polarised): 1.8 min on 16 vCPUs (AMD EPYC)."]}}